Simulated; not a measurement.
{"formula": "Mg3Pd4Zn", "space_group": "I4/mmm", "property": "phonon-limited electrical resistivity", "method": {"name": "Harmonic phonons and their coupling to the electrons by linear response in r²SCAN, without spin–orbit coupling, and then the Boltzmann equation, whose result our own script scales to the converged plasma energy", "program": "dft", "known_error": "In our tests it gave 0.35 to 1.6 times the measured resistivities of 37 compounds, and typically 0.85 times."}, "notes": ["Mg and Zn are ordered here on sites with like surroundings, over which a real sample may mix them at random. The resistivity is the ordered model's. Scattering by disorder is left out, and can far outweigh the phonons', so the disordered alloy's may be many times higher.", "The mesh of phonons stands for a supercell 11 Å wide. The electrons' smearing of 0.4 eV, with which the phonons were calculated, can hide a weak charge-density wave. For the sums over the Fermi surface, the phonons and their coupling were interpolated onto a much denser mesh.", "The resistivity that is given without an axis is the inverse of the conductivity's mean over directions, the mean free path is a mean too, and the plasma energy a root mean square.", "In our tests on 20 superconductors, λ in r²SCAN was typically 1.5 times the value inferred from experiment."], "caution": "Some of these results are doubtful; see the notes after them.", "structure": {"cell": {"a": 4.489, "c": 12.043}, "sites": [["Mg", "2a", 0, 0, 0], ["Mg", "4e", 0, 0, 0.2529], ["Pd", "8g", 0, 0.5, 0.122], ["Zn", "2b", 0, 0, 0.5]], "relaxed_in": "r²SCAN", "starting_structure": "a calculated one from the Alexandria database"}, "values": {"resistivity_300K_microohm_cm": 4.0, "resistivity_by_axis_300K_microohm_cm": {"a": 5.0, "c": 2.8}, "resistivity_rise_300K_percent_per_K": 0.36, "resistivity_77K_microohm_cm": 0.71, "resistivity_of_8nm_wire_along_best_of_three_axes_300K_microohm_cm": 11, "current_weighted_mean_free_path_300K_nm": 34, "drude_lifetime_300K_fs": 27, "electronic_thermal_conductivity_by_wiedemann_franz_300K_W_per_m_K": 190, "plasma_energy_eV": 6.8, "plasma_energy_by_axis_eV": {"a": 5.9, "c": 8.2}, "root_mean_square_fermi_speed_1e6_m_per_s": 1.09, "states_of_both_spins_at_fermi_level_per_eV_per_atom": 0.22, "electron_phonon_coupling_lambda": 0.15, "transport_electron_phonon_coupling": 0.16, "phonon_energy_below_which_half_of_the_transport_coupling_lies_meV": 13, "phonon_energy_below_which_half_of_the_resistivity_at_77K_lies_meV": 12}, "ground_state": {"method": "r²SCAN", "program": "dft", "energy_above_hull_meV_per_atom": 7, "magnetic_order": "none"}, "notes_on_the_results": {"notes": ["The values aren't for the structure given, but for the one to which it relaxes again in r²SCAN, where its volume is the same and its cell's proportions change by 19%.", "The density of states is averaged over much less than 0.1 eV, and a mean over that range differs from it.", "In μΩ cm, the resistivity is 1207 times the transport coupling, λ_tr, over the square of the plasma energy in eV, times 0.96 for how fully 300 K excites the phonons, and times 0.95 for the rest: the current favours the states that scatter least, and the bands change within kT of the Fermi level. The rise with temperature and the value at 77 K are by Ziman's formula, which at 77 K lay 10 to 80% above the full Boltzmann equation in our tests.", "The wire is a square one along c, the best of three directions at right angles, whose walls scatter every electron diffusely. Wires in other directions may differ: in our two tests on cubic metals, they gave up to 7% more in NiAl, and about twice as much in ReO₃.", "The mean free path isn't scaled to the converged plasma energy, and its convergence with the mesh for the Fermi surface wasn't checked. With an eighth of the points on the mesh for the Fermi surface, the resistivity comes out 1% lower, and changes by up to 2% along single directions, and the wire's differs by under 1%. The full mesh's density of states is within 3% of the converged one. The phonons' own mesh wasn't refined. The phonons were calculated directly at none of the wavevectors that would double the primitive cell, so an instability there could be missed.", "In r²SCAN the crystal relaxed again to a c axis 12% longer than the ground state's. So a difference from a value for the structure given may be partly the structure's."]}, "run_times": {"this_property": ["r²SCAN single point, 2 runs (8 atoms): 11 s (75 k-points) and 14 s (800 k-points) on 4 vCPUs (Intel Xeon).", "r²SCAN relaxation, 2 runs (8 atoms): 34 s (400 k-points, 6 steps) and 61 s (288 k-points, 14 steps) on 4 vCPUs (Intel Xeon).", "r²SCAN DFPT electron–phonon coupling with its ground state, Boltzmann resistivity and Eliashberg equations (8 atoms, 243 k-points, 9-point q-mesh, 4,608-point fine k- and q-mesh): 27 min on 60 vCPUs (Intel Xeon).", "Together these used 27 vCPU-hours."]}}